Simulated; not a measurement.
{"formula": "C21H34O4SSi", "space_group": "P1", "property": "orbital make-up of the electronic states", "method": {"name": "r²SCAN+rVV10, with Löwdin's projections of the states", "program": "our DFT code", "known_error": "In our tests on 61 crystals, our DFT code and VASP agreed within 0.05 eV on a centre and 1 point on a share nine times in ten, but another choice of orbitals often changes a share by 10 to 60% of itself, and typically moves a centre by 0.1 eV, or by 0.3 for an early metal's d and 0.7 for a metal's p."}, "notes": ["Our DFT code projects the states on free atoms' orbitals, made orthogonal by Löwdin's method, and our own script averages over energy, so counts and shares are approximate.", "A shell's centre is the mean energy of the middle 80% of its filled states, over all its element's atoms, and its marks are the means around their 10% and 90% points. Its count includes its share of the bonds, so a formally empty shell has one too.", "Energies are from the valence-band top, and states are counted down to −12 eV. A shell may have gaps between its marks, so its centre is a mean and needn't be a level. Weight in a distant band can pull a mark far out, and the centre too.", "The shares of the highest filled and the lowest empty state are means over any states that are degenerate with them. Those within 0.3 eV can differ, since a flatter band nearby can outweigh that state.", "The rest of the states lies in shells that aren't named, such as most elements' outer s, or in no orbital, as between the atoms.", "The remaining notes are on the crystal's structure and ground state.", "In a crystal of molecules, the gap in r²SCAN+rVV10 was typically 35 to 45% narrower than by G₀W₀ in our tests."], "caution": "Some of these results are doubtful; see the notes after them.", "structure": {"cell": {"a": 6.208, "b": 7.621, "c": 11.983, "alpha": 88.48, "beta": 86.33, "gamma": 68.11}, "sites": [["H", "1a", 0, 0, 0], ["H", "1a", 0.0051, 0.0814, 0.8602], ["H", "1a", 0.0774, 0.1971, 0.9695], ["H", "1a", 0.1797, 0.4003, 0.2394], ["H", "1a", 0.1802, 1.0141, 0.5987], ["H", "1a", 0.191, 0.5068, 0.7293], ["H", "1a", 0.1773, 0.6225, 0.0386], ["H", "1a", 0.1982, 0.4589, 0.9329], ["H", "1a", 0.2369, 0.0775, 0.3132], ["H", "1a", 0.2193, 0.3925, 0.4889], ["H", "1a", 0.3646, 0.2397, 0.5961], ["H", "1a", 0.3818, 0.8373, 0.097], ["H", "1a", 0.3936, 0.6615, 0.3314], ["H", "1a", 0.4045, 0.0421, 0.7567], ["H", "1a", 0.4412, 0.0431, 0.067], ["H", "1a", 0.4514, 0.1649, 0.8706], ["H", "1a", 0.4894, 0.7538, 0.5532], ["H", "1a", 0.5242, 0.2703, 0.4744], ["H", "1a", 0.4988, 0.4702, 0.1448], ["H", "1a", 0.573, 0.4423, 0.6402], ["H", "1a", 0.5513, 0.1506, 0.2223], ["H", "1a", 0.6493, 0.8208, 0.0264], ["H", "1a", 0.661, 0.9432, 0.8308], ["H", "1a", 0.6655, 0.377, 0.8328], ["H", "1a", 0.7352, 0.483, 0.9462], ["H", "1a", 0.7491, 0.6064, 0.4033], ["H", "1a", 0.7913, 0.5481, 0.808], ["H", "1a", 0.7703, 0.9315, 0.5195], ["H", "1a", 0.8177, 0.5904, 0.1531], ["H", "1a", 0.8599, 0.7819, 0.6948], ["H", "1a", 0.8965, 0.0984, 0.6615], ["H", "1a", 0.9259, 0.616, 0.5868], ["H", "1a", 0.9461, 0.1686, 0.5233], ["H", "1a", 0.9855, 0.6896, 0.9302], ["Si", "1a", 0.3682, 0.6955, 0.8654], ["C", "1a", 0.0449, 0.3432, 0.2342], ["C", "1a", 0.076, 0.1646, 0.2765], ["C", "1a", 0.0932, 0.0585, 0.9385], ["C", "1a", 0.0935, 0.8083, 0.4299], ["C", "1a", 0.1652, 0.6073, 0.9492], ["C", "1a", 0.2182, 0.6141, 0.6727], ["C", "1a", 0.3199, 0.7035, 0.4156], ["C", "1a", 0.3505, 0.9301, 0.9217], ["C", "1a", 0.379, 0.3427, 0.5339], ["C", "1a", 0.4203, 0.5036, 0.5903], ["C", "1a", 0.4626, 0.9041, 0.0344], ["C", "1a", 0.4738, 0.0246, 0.8396], ["C", "1a", 0.4866, 0.6324, 0.5064], ["C", "1a", 0.6676, 0.5106, 0.8629], ["C", "1a", 0.66, 0.3842, 0.1814], ["C", "1a", 0.6871, 0.207, 0.225], ["C", "1a", 0.8388, 0.4516, 0.1858], ["C", "1a", 0.8958, 0.0988, 0.2709], ["C", "1a", 0.954, 0.8806, 0.5384], ["C", "1a", 0.9828, 0.72, 0.6239], ["C", "1a", 0.998, 0.0508, 0.5825], ["O", "1a", 0.0925, 0.7468, 0.2155], ["O", "1a", 0.282, 0.7418, 0.7357], ["O", "1a", 0.713, 0.526, 0.4595], ["O", "1a", 0.7171, 0.8465, 0.3282], ["S", "1a", 0.9433, 0.8611, 0.3055]], "relaxed_in": "r²SCAN+rVV10", "starting_structure": "a measured one from the Crystallography Open Database"}, "values": {"filled_shells": {"H 1s": {"electrons_per_atom": 0.7, "centre_eV": -4.78, "lower_mark_eV": -10.6, "upper_mark_eV": -1.8}, "Si 3p": {"electrons_per_atom": 1.6, "centre_eV": -3.58, "lower_mark_eV": -10.7, "upper_mark_eV": -0.2}, "C 2p": {"electrons_per_atom": 3.1, "centre_eV": -3.93, "lower_mark_eV": -8.1, "upper_mark_eV": -1.0}, "O 2p": {"electrons_per_atom": 4.8, "centre_eV": -3.13, "lower_mark_eV": -7.1, "upper_mark_eV": -0.5}, "S 3p": {"electrons_per_atom": 1.7, "centre_eV": -6.77, "lower_mark_eV": -9.9, "upper_mark_eV": -3.6}}, "shares_within_0.3_eV_of_the_valence_band_top_percent": {"C 2p": 50, "O 2p": 29, "H 1s": 11, "Si 3p": 5, "the rest": 4}, "shares_within_0.3_eV_of_the_conduction_band_bottom_percent": {"C 2p": 79, "S 3p": 4, "O 2p": 4, "H 1s": 2, "the rest": 11}, "shares_of_the_highest_filled_state_percent": {"C 2p": 54, "O 2p": 19, "H 1s": 13, "Si 3p": 9, "the rest": 4}, "shares_of_the_lowest_empty_state_percent": {"C 2p": 78, "S 3p": 4, "O 2p": 4, "H 1s": 2, "the rest": 11}}, "ground_state": {"method": "r²SCAN+rVV10", "program": "our DFT code", "energy_above_hull_meV_per_atom": 177, "magnetic_order": "none"}, "notes_on_the_results": {"notes": ["What a shell has below the lowest energy that is counted, as in the 2s bands of N, O and F, is left out, so its count can be short. That limit may run through a band here, so the marks and centres of H 1s and Si 3p may depend on it.", "The remaining notes are on the crystal's structure and ground state.", "Its volume ends 6% smaller than in the measured structure from which it began. The calculation leaves out thermal and zero-point expansion."]}, "run_times": {"this_property": ["Our DFT code, r²SCAN+rVV10 single point with density of states (61 atoms, 60 k-points, 400-point k-mesh for the density of states): 4.9 min on 16 vCPUs (AMD EPYC)."]}}